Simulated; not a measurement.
{"formula": "AgBiOSe", "space_group": "P4/nmm", "property": "band gap under pressure", "method": {"name": "r²SCAN, from cells of slightly less and more volume with the shape and atoms relaxed, at 0 K", "program": "dft", "known_error": "In our tests of r²SCAN on nine mostly stiff crystals without moments, the gap's dE/d ln V was on average 1.0 eV from the measured one and its dE/dP 7 meV per GPa, though a soft crystal's error per GPa can be many times that."}, "notes": ["The remaining notes are on the crystal's structure and ground state.", "The ground state's two gaps alone don't show whether spin–orbit coupling has inverted the bands.", "r²SCAN puts Cu's and Ag's filled d levels too high, so such a compound's gap is typically 0.6 to 1.1 eV too narrow, and can close.", "With spin–orbit coupling a gap in r²SCAN is usually too narrow, unless the bands are inverted, so it needn't be nearer the real one than the gap without."], "caution": "Some of these results are doubtful; see the notes after them.", "structure": {"origin_choice": 2, "cell": {"a": 3.992, "c": 9.575}, "sites": [["Ag", "2a", 0.75, 0.25, 0], ["Bi", "2c", 0.25, 0.25, 0.3716], ["O", "2b", 0.75, 0.25, 0.5], ["Se", "2c", 0.25, 0.25, 0.7982]], "relaxed_in": "r²SCAN", "starting_structure": "a calculated one, made by putting other elements into a structure from the Materials Project or the Crystallography Open Database and relaxing it with the learned potential PET-OMat"}, "values": {"gap_slope_with_pressure_meV_per_GPa": 13.6, "gap_slope_with_log_volume_eV": -1.08, "least_direct_gap_slope_with_log_volume_eV": -4.05, "hydrostatic_bulk_modulus_GPa": 79.2}, "ground_state": {"method": "r²SCAN", "program": "dft", "energy_above_hull_meV_per_atom": 0, "band_gap_eV": 0.75, "band_gap_with_spin_orbit_eV": 0.54, "magnetic_order": "none"}, "notes_on_the_results": {"notes": ["With 2% less and more volume (steps of 0.02 in ln V), and the shape and atoms relaxed, the pressure changes by +1.66 and −1.51 GPa, which is a bulk modulus of 79.2 GPa. Each 1% of volume changes a by 0.24% and c by 0.51%.", "The r²SCAN gap changes by +20 meV when squeezed and by −23 meV when stretched, so dE/d ln V is −1.08 eV and dE/dP is 13.6 meV per GPa.", "The least direct gap changes by +80 meV when squeezed and by −82 meV when stretched, so its dE/d ln V is −4.05 eV and its dE/dP is 51.1 meV per GPa.", "Spin–orbit coupling may invert the bands, and these values, which leave it out, could then be far off."]}, "run_times": {"this_property": ["r²SCAN relaxation in a fixed cell, 7 runs (8 atoms, 256 k-points): from 14 s (1 step) to 27 s (3 steps) on 4 vCPUs (AMD EPYC), summing to 2.3 min.", "r²SCAN single point with band energies, 3 runs (8 atoms, 144 k-points): from 7 s (bands at 26 k-points) to 10 s (bands at 56 k-points) on 4 vCPUs (AMD EPYC), summing to 26 s.", "Together these used 11 vCPU-minutes."]}}